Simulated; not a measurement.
{"formula": "LaScSb", "space_group": "I4/mmm", "property": "phonon spectrum", "method": {"name": "harmonic phonons by finite displacements in r²SCAN+rVV10", "program": "The DFT code for the forces and phonopy 4.13 for the interpolation, with our own scripts for the force constants and sums", "known_error": "In our tests on crystals that r²SCAN makes magnetic metals, the highest optical frequency at Γ, without any longitudinal shift, was typically 4% from the measured one and at worst 19% (12 crystals), but it gave a stable ferromagnet (hcp Co) a large imaginary mode in two programs."}, "notes": ["The force constants are from frozen waves at 10 distinct wavevectors, on a superlattice that is at least 12 Å across. The softest waves were calculated again with more k-points.", "The electrons are smeared by 0.15 eV, which weakens any anomaly that comes from the Fermi surface.", "The sums over the modes are given whether or not the crystal survives to each temperature, and leave out anharmonicity, thermal expansion, the electrons' part and the spins' part.", "The k-points can move a metal's low modes far: in our tests a denser mesh raised one by half in one metal, and made a large imaginary one real in another.", "The spectrum is that of this magnetic state, and weak moments that the real metal lacks could hide an instability.", "An instability that the Fermi surface causes between the calculated wavevectors could be missed, as could a weak one to a uniform strain.", "The Debye temperature is that of a Debye spectrum with the same mean frequency, and can lie far from the usual one, which rests on the sound waves.", "The dispersion's lines are in the reciprocal axes of the conventional cell, and run from Γ up to the wave that doubles the primitive cell. A point with * is interpolated, which is least sure for the lowest branches, and can make a real mode imaginary.", "Wavevectors q are in the reciprocal axes of the conventional cell.", "The values leave out spin–orbit coupling.", "The remaining notes are on the crystal's structure and ground state.", "r²SCAN+rVV10 can give a metal moments that are too large, or that the real one lacks, and can choose the wrong order."], "caution": "The crystal's structure or ground state is in some doubt; see the notes after the results.", "structure": {"cell": {"a": 4.483, "c": 17.101}, "sites": [["La", "4e", 0, 0, 0.1767], ["Sc", "4c", 0, 0.5, 0], ["Sb", "4e", 0, 0, 0.3778]], "relaxed_in": "r²SCAN+rVV10", "starting_structure": "a calculated one from the Materials Project"}, "values": {"has_imaginary_modes": false, "highest_frequency_cm-1": 234, "optical_frequencies_at_gamma_cm-1": [67, 67, 100, 115, 122, 122, 122, 140, 140, 145, 145, 170, 195, 229, 229], "frequencies_at_zone_boundary_cm-1": {"q = (1/2, 1/2, 0)": [21, 73, 75, 78, 80, 90, 92, 116, 120, 126, 128, 138, 140, 155, 190, 192, 205, 234], "q = (0, 0, 1)": [36, 36, 53, 53, 74, 76, 98, 123, 123, 130, 139, 139, 146, 146, 176, 193, 230, 230], "q = (1/2, 0, 1/2)": [72, 81, 89, 93, 98, 98, 102, 112, 118, 122, 125, 127, 140, 147, 191, 192, 192, 201]}, "dispersion_cm-1": {"(ζ, 0, 0)": {"ζ = 0": [0, 0, 0, 67, 67, 100, 115, 122, 122, 122, 140, 140, 145, 145, 170, 195, 229, 229], "ζ = 1/4*": [46, 50, 70, 74, 82, 96, 100, 119, 121, 132, 134, 136, 138, 142, 181, 195, 214, 218], "ζ = 1/2": [75, 77, 90, 93, 97, 99, 102, 112, 118, 123, 123, 128, 140, 147, 190, 192, 192, 201], "ζ = 3/4*": [51, 59, 59, 73, 88, 94, 101, 119, 122, 130, 132, 137, 138, 141, 182, 193, 214, 218], "ζ = 1": [36, 36, 53, 53, 74, 76, 98, 123, 123, 130, 139, 139, 146, 146, 176, 193, 230, 230]}, "(ζ, ζ, 0)": {"ζ = 0": [0, 0, 0, 67, 67, 100, 115, 122, 122, 122, 140, 140, 145, 145, 170, 195, 229, 229], "ζ = 1/8*": [26, 34, 57, 68, 76, 99, 104, 119, 119, 134, 135, 138, 139, 145, 177, 196, 216, 228], "ζ = 1/4": [49, 64, 72, 91, 92, 94, 105, 108, 116, 127, 129, 130, 134, 164, 187, 189, 195, 227], "ζ = 3/8*": [55, 75, 76, 85, 85, 90, 91, 107, 117, 130, 131, 132, 133, 166, 191, 192, 193, 229], "ζ = 1/2": [21, 73, 75, 78, 80, 90, 92, 116, 120, 126, 128, 138, 140, 155, 190, 192, 205, 234]}, "(0, 0, ζ)": {"ζ = 0": [0, 0, 0, 67, 67, 100, 115, 122, 122, 122, 140, 140, 145, 145, 170, 195, 229, 229], "ζ = 1/4*": [11, 11, 20, 65, 65, 100, 111, 122, 122, 124, 140, 140, 145, 145, 172, 195, 229, 229], "ζ = 1/2": [22, 22, 40, 62, 62, 99, 102, 123, 123, 127, 140, 140, 145, 145, 174, 194, 229, 229], "ζ = 3/4*": [31, 31, 56, 56, 58, 90, 98, 123, 123, 129, 139, 139, 146, 146, 175, 193, 230, 230], "ζ = 1": [36, 36, 53, 53, 74, 76, 98, 123, 123, 130, 139, 139, 146, 146, 176, 193, 230, 230]}}, "density_of_states": {"bin_width_cm-1": 20, "percent_of_modes": [0, 1, 4, 12, 17, 13, 23, 4, 4, 14, 3, 4]}, "mean_frequency_cm-1": 126, "mean_frequency_by_element_cm-1": {"La": 98, "Sc": 167, "Sb": 113}, "debye_temperature_of_the_mean_frequency_K": 242, "widest_gap_cm-1": 0, "zero_point_energy_meV_per_atom": 23.4, "vibrational_free_energy_meV_per_atom": {"50 K": 23, "100 K": 17, "200 K": -7, "298 K": -43, "600 K": -197, "1000 K": -462}, "vibrational_entropy_J_per_K_mol_atoms": {"50 K": 5.2, "100 K": 15.5, "200 K": 30.3, "298 K": 39.8, "600 K": 56.9, "1000 K": 69.6}, "isochoric_heat_capacity_J_per_K_mol_atoms": {"50 K": 10.4, "100 K": 18.9, "200 K": 23.1, "298 K": 24.1, "600 K": 24.7, "1000 K": 24.9}, "isochoric_specific_heat_at_298_K_J_per_g_K": 0.236, "mean_on_site_force_constant_N_per_m": {"La": 85, "Sc": 80, "Sb": 100}, "rms_displacement_along_one_axis_at_298_K_Å": {"La": 0.089, "Sc": 0.107, "Sb": 0.087}, "rms_displacement_along_one_axis_at_0_K_Å": {"La": 0.037, "Sc": 0.051, "Sb": 0.037}, "rms_displacement_by_axis_at_298_K_Å": {"La": {"c": 0.089, "perpendicular to c": 0.088}, "Sc": {"c": 0.089, "perpendicular to c": 0.115}, "Sb": {"c": 0.087, "perpendicular to c": 0.087}}}, "ground_state": {"method": "r²SCAN+rVV10", "program": "dft", "energy_above_hull_meV_per_atom": 0, "magnetic_order": "ferromagnetic"}, "notes_on_the_results": {"notes": ["The zone's boundary is listed only where a wave doubles the cell. The softest mode there has 100% of its kinetic energy on Sc, and moves the atoms mostly perpendicular to c. Sc moves furthest.", "The spectrum has no gap wider than 6 cm⁻¹.", "The forces are those of its calculated ferromagnetic order at 0 K.", "The remaining notes are on the crystal's structure and ground state.", "Learned potentials relaxed some other structures of this formula and put them higher, and DFT didn't calculate them, so one may still be lower.", "Spin–orbit coupling takes the ground state's density of states at the Fermi level from 0.70 to 1.00 per eV per atom. So large a change may come from a sharp peak, and is then unreliable."]}, "run_times": {"this_property": ["r²SCAN+rVV10 single point (6 atoms, 512 k-points, spin-polarised): 43 s on 4 vCPUs (AMD EPYC).", "r²SCAN+rVV10 single point, 44 runs (spin-polarised): from 27 s (6 atoms, 1,600 k-points) to 7.3 min (12 atoms, 800 k-points) on 16 vCPUs (AMD EPYC), summing to 2.7 h.", "phonopy, phonon spectrum and thermal properties from given force constants (6 atoms): 3 s on 4 vCPUs (AMD EPYC).", "phonopy, phonon density of states from given force constants (6 atoms): 3 s on 4 vCPUs (AMD EPYC).", "phonopy, phonon dispersion from given force constants (6 atoms): 2 s on 4 vCPUs (AMD EPYC).", "Together these used 43 vCPU-hours."]}}